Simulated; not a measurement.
{"formula": "Mg5Pt6In", "space_group": "Immm", "property": "orbital make-up of the electronic states", "method": {"name": "r²SCAN, with Löwdin's projections of the states", "program": "our DFT code", "known_error": "In our tests on 61 crystals, our DFT code and VASP agreed within 0.05 eV on a centre and 1 point on a share nine times in ten, but another choice of orbitals often changes a share by 10 to 60% of itself, and typically moves a centre by 0.1 eV, or by 0.3 for an early metal's d and 0.7 for a metal's p."}, "notes": ["Our DFT code projects the states on free atoms' orbitals, made orthogonal by Löwdin's method, and our own script averages over energy, so counts and shares are approximate.", "A shell's centre is the mean energy of the middle 80% of its filled states, over all its element's atoms, and its marks are the means around their 10% and 90% points. Its count includes its share of the bonds, so a formally empty shell has one too.", "Energies are from the Fermi level, and states are counted down to −12 eV, or −17 for In 5s and In 5p. A shell may have gaps between its marks, so its centre is a mean and needn't be a level. Weight in a distant band can pull a mark far out, and the centre too.", "Densities of states are of both spins, and are converged to about 5%, except beside narrow peaks and in dips. Those at the Fermi level are averaged over about 0.1 eV, so beside a steep edge they take in its tail.", "These states are calculated without spin–orbit coupling, which would split In 5p and Pt 5d."], "caution": "Some of these results are doubtful; see the notes after them.", "values": {"filled_shells": {"Pt 5d": {"electrons_per_atom": 9.3, "centre_eV": -3.41, "lower_mark_eV": -5.1, "upper_mark_eV": -1.9}, "In 5s": {"electrons_per_atom": 1.3, "centre_eV": -6.79, "lower_mark_eV": -9.2, "upper_mark_eV": -1.5}, "In 5p": {"electrons_per_atom": 2.6, "centre_eV": -4.23, "lower_mark_eV": -7.1, "upper_mark_eV": -0.8}}, "states_at_the_fermi_level_per_eV_per_atom": 0.19, "mean_states_per_eV_per_atom_in_ranges_from_the_fermi_level": {"−1.5 to 0 eV": 0.27, "−0.3 to 0 eV": 0.2, "0 to 0.3 eV": 0.2, "0 to 1.5 eV": 0.29}, "shares_at_the_fermi_level_percent": {"Pt 5d": 28, "In 5p": 15, "In 5s": 3, "the rest": 54}, "states_at_the_fermi_level_per_eV_per_atom_of_its_element": {"Pt 5d": 0.11, "In 5s": 0.069, "In 5p": 0.34}}, "structure": {"cell": {"a": 4.2, "b": 7.173, "c": 12.598}, "sites": [["Mg", "2a", 0, 0, 0], ["Mg", "4i", 0, 0, 0.3318], ["Mg", "4j", 0.5, 0, 0.1669], ["Pt", "4h", 0, 0.2551, 0.5], ["Pt", "8l", 0, 0.2478, 0.168], ["In", "2d", 0.5, 0, 0.5]], "relaxed_in": "r²SCAN", "starting_structure": "a calculated one from the Alexandria database"}, "ground_state": {"method": "r²SCAN", "program": "our DFT code", "energy_above_hull_meV_per_atom": 0, "magnetic_order": "none"}, "notes_on_the_results": {"notes": ["Within 1.5 eV of the Fermi level the density of states, per eV and atom and averaged over about 0.1 eV, is highest (0.48) at the lower end of that range. Within 1.5 eV of the Fermi level it is lowest (0.19) at −0.05 eV.", "The rest of the states lies in shells that aren't named, such as most elements' outer s, or in no orbital, as between the atoms. At the Fermi level it is so large that the named shells are a poor description. Most metals' empty p shells aren't projected on, so their neighbours' counts and shares take in part of that weight."]}, "run_times": {"this_property": ["Our DFT code, r²SCAN single point with density of states (12 atoms, 9×9×9 k-mesh, 17×17×17 k-mesh for the density of states): 65 s on 16 vCPUs (AMD EPYC)."]}}